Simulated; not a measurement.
{"property": "adsorption energy", "adsorbate": "Si2Cl6", "adsorbate_name": "hexachlorodisilane", "adsorbate_formula": "Cl6Si2", "surface": "a free sheet of graphene", "series": ["Adsorption of Si2Cl6 on layered materials, changing the material"], "definition": "The energy of the slab with one adsorbate, less those of the relaxed clean slab and the free adsorbate, so that a negative one means binding. It has no zero-point, thermal or spin–orbit term.", "method": "Plane-wave PAW DFT, with a dipole correction and Gaussian smearing of 0.2 eV, extrapolated to none. r²SCAN+rVV10 relaxed the slabs at a cutoff of 570 eV with a shifted 3×3 mesh. rev-vdW-DF2 and RPBE-D3 are self-consistent single points on those structures, at 510 eV. D3 is the dftd3 library's, with zero damping for RPBE. The free adsorbate is in a box, at Γ with 0.01 eV of smearing. The DFT code's cutoffs are the middle of a smooth edge, and its single points have its search for lower electronic states. The slab's runs have no spin.", "slab": "The sheet has the bulk crystal's lattice, and one atom is held so that it can't drift. Its cell has 50 C, and one adsorbate on one side, which is 0.77 per nm².", "search": "The learned potential PET-MAD with D3 and another learned potential proposed poses from 240 starts and 48 further moves. DFT took a few steps in 3 trials, and went on to relax 3. The search was for the whole molecule, and didn't look for its reactions, whose products may lie much lower. Starts were put in contact, so a barrier may lie between the gas and a structure here.", "known_errors": "Against 9 measured energies of hydrocarbons, N₂ and CO on graphite or graphene, r²SCAN+rVV10 passed our check. It missed them by 0.01 eV on average (3% of their mean), and changes between like cases by 0.02 eV (7%). The other methods' errors in the energies were 6% in rev-vdW-DF2 and 6% in RPBE-D3. None of those adsorbates had Cl or Si, so this case counts as unchecked. In 76 adsorptions of molecules on silicon and, less often, its oxide and nitride, mostly weak ones, the mean differences from our values corrected to CCSD(T) were 8% (0.05 eV) for r²SCAN+rVV10, 10% for rev-vdW-DF2, 12% for ωB97M-V, 15% for RPBE-D3 and 17% for HSE06-D3. In 70 random cases, two searches that were at least as thorough as this one differed by over 0.05 eV in five (by up to 1.2 eV, or about 50%), and in a sixth only one of them found a minimum with the molecule whole. So a lower structure is missed in a few per cent or more. In 25 cases, 1.3 to 2 times the area moved the energy by 0.02 eV on average (1%), and 0.19 at most. In 27 cases on nine crystalline faces, a slab half as thick again moved it by 0.01 eV on average (1%) and 0.08 at most, but on rutile TiO₂(110) the thickness moved it by up to 0.3 eV (12%).", "adsorption_energy_eV": {"r²SCAN+rVV10": -0.47, "rev-vdW-DF2": -0.46, "RPBE-D3": -0.44}, "agreement": "The 3 functionals agree on the sign. They span 0.03 eV, or 6% of r²SCAN+rVV10's value.", "in_r²SCAN+rVV10": {"geometry": {"about": "A bond here is a distance within 0.4 Å of the sum of two covalent radii, or 0.3 Å with H.", "binding": "No atom of it is within bonding distance of the surface, and it has no ordinary hydrogen bond.", "pair_that_comes_nearest_to_a_bond_ang": {"adsorbate Cl to surface C": 3.46}, "height_of_its_lowest_Cl_over_the_outermost_C_ang": 3.33, "its_most_changed_bonds_free_and_adsorbed_ang": {"Si–Si": [[2.327, 2.357]], "Si–Cl": [[2.033, 2.034], [2.033, 2.034], [2.033, 2.034], [2.034, 2.034]]}, "largest_move_in_the_slab_but_for_H_ang": {"C": 0.06}, "shortest_distance_to_its_periodic_images_ang": 7.41}, "parts_of_the_energy_eV": {"straining_the_slab": 0.0, "straining_the_adsorbate": 0.07, "joining_the_two_in_those_shapes": -0.54}, "rVV10's_term_within_the_whole_eV": -0.39, "bader_charges_e": {"net_on_the_adsorbate's_atoms": 0.0}, "dipole_of_the_free_adsorbate_debye": 0.0, "work_function_clean_and_covered_eV": [4.27, 4.3], "other_relaxed_structures": [{"binding": "No atom of it is within bonding distance of the surface, and it has no ordinary hydrogen bond.", "energy_from_the_same_zero_eV": -0.43}], "structure": {"about": "In Å, from the slab's nearest atom, with z along the outward normal.", "cell_ang": [[12.274, 0.0, 0.0], [-6.137, 10.629, 0.0], [0.0, 0.0, 21.0]], "adsorbate": ["Si 1.41 1.98 4.31", "Cl 4.06 0.50 6.23", "Si 3.47 0.83 4.31", "Cl 3.27 -0.96 3.36", "Cl 4.89 1.93 3.36", "Cl 0.82 2.32 6.22", "Cl 1.62 3.77 3.35", "Cl 0.00 0.88 3.35"], "nearest_atoms_of_the_slab": ["C 0.00 0.00 0.00", "C 4.91 2.83 0.01", "C 2.46 -1.42 0.00", "C 2.46 4.25 0.00", "C -1.23 0.71 0.01", "C 1.23 4.96 0.01", "C 3.68 -2.13 0.02", "C 6.14 2.13 0.02", "C 3.68 2.13 -0.01", "C 1.23 0.71 -0.01", "C 2.46 2.83 -0.01", "C 2.46 0.00 -0.01", "C 0.00 4.25 0.02", "C 4.91 -1.42 0.02", "C 1.23 2.13 0.00", "C -1.23 2.13 0.02", "C 6.14 0.71 0.02", "C 3.68 0.71 0.00", "C 0.00 2.83 0.01", "C 4.91 0.00 0.01"]}}, "orbital_levels_from_the_vacuum_eV": {"about": "An empty level within 1.2 eV of the vacuum is left out.", "r²SCAN+rVV10": {"free_adsorbate": {"highest_filled": -7.79, "lowest_empty": -1.72}}}, "runs_below": "They are those on the slab with its adsorbate, and any that ran out of memory. The references' had like inputs, and are left out with their warnings. The first steps were stopped after six on purpose, which the DFT code can call a failure.", "run_times": ["relaxations with a learned potential, and not DFT (58 atoms): 18 s on one shared H100.", "search for poses with the learned potential PET-MAD-S 1.6.0 and D3 (58 atoms): 660 s on 16 vCPUs (Intel Xeon).", "r²SCAN+rVV10 first steps from several poses in the DFT code (58 atoms): 285 s on 8 vCPUs (AMD EPYC).", "r²SCAN+rVV10 relaxation, 3 runs (58 atoms): 78 to 762 s each on 8 vCPUs (AMD EPYC, Intel Xeon).", "r²SCAN+rVV10 single point, 2 runs (58 atoms): 43 to 185 s each on 8 vCPUs (AMD EPYC, Intel Xeon).", "rev-vdW-DF2 and RPBE single points (58 atoms): 44 s on 8 vCPUs (AMD EPYC)."]}